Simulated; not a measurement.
{"formula": "Ba2BiInSe5", "space_group": "Cmc2_1", "property": "relaxed structure and ground state", "method": {"name": "SCAN", "program": "VASP 6.6.1", "in_general": "The crystal is relaxed with density functional theory in VASP, a plane-wave PAW code, using SCAN, a meta-GGA functional, with spin. DFT starts from a learned potential's guess (PET-MAD or PET-OMat) where that lies near the starting structure, and from the starting structure too where the guess goes far. A few collinear magnetic orders are tried wherever a moment survives, and the relaxation keeps the starting symmetry unless such an order lowers it. All this is at 0 K, for perfectly ordered crystals, without zero-point energy, spin–orbit coupling, a Hubbard U or long-range dispersion forces. VASP gives the energies, forces and stresses, and our own optimiser moves the atoms and the cell, with the stress corrected for the finite cutoff.", "caveats": ["Spin–orbit coupling, which is left out, may narrow or close this gap. In our tests on 266 insulators with bismuth, pooled over methods from PBE and r²SCAN to hybrids and G₀W₀, it took 0.45 eV off the gap in the median, and up to 1.7."]}, "values": {"volume_Å3_per_atom": 30.9, "density_g_per_cm3": 5.93, "formation_energy_eV_per_atom": -1.375, "band_gap_eV": 1.36, "least_direct_gap_eV": 1.59, "magnetic_order": "none"}, "structure": {"cell": {"a": 4.338, "b": 19.297, "c": 13.287}, "sites": [["Ba", "4a", 0, 0.113, 0], ["Ba", "4a", 0, 0.1284, 0.3742], ["Bi", "4a", 0, 0.2173, 0.6623], ["In", "4a", 0, 0.4411, 0.2428], ["Se", "4a", 0, 0.0449, 0.6322], ["Se", "4a", 0, 0.2835, 0.0168], ["Se", "4a", 0, 0.3132, 0.3182], ["Se", "4a", 0, 0.3577, 0.6848], ["Se", "4a", 0, 0.4964, 0.9119]], "relaxed_in": "SCAN", "starting_structure": "a measured one from the Crystallography Open Database", "before_relaxation": {"space_group": "Cmc2_1", "cell": {"a": 4.328, "b": 19.117, "c": 13.181}, "sites": [["Ba", "4a", 0, 0.1128, 0], ["Ba", "4a", 0, 0.1284, 0.3758], ["Bi", "4a", 0, 0.218, 0.6638], ["In", "4a", 0, 0.4408, 0.2426], ["Se", "4a", 0, 0.0444, 0.6325], ["Se", "4a", 0, 0.2837, 0.0185], ["Se", "4a", 0, 0.3123, 0.321], ["Se", "4a", 0, 0.3587, 0.6855], ["Se", "4a", 0, 0.4965, 0.9127]]}}, "measured": ["Measured at an unlisted temperature: a = 4.328 Å, b = 19.117 Å and c = 13.181 Å (Lin et al., Journal of Materials Chemistry, 2012; COD 7215114). The relaxed volume is 2.0% larger. In the measured cell, the relaxed fractional coordinates put every atom within 0.03 Å of its measured place."], "notes_on_the_results": {"notes": ["Relaxed Ba₂BiInSe₅: space group Cmc2_1, 18 atoms in the primitive cell, 30.90 Å³ per atom, 5.93 g/cm³", "Neighbours: Ba1 and Ba2 have 8 Se at 3.28 to 3.79 Å. Bi has 6 Se at 2.73 to 3.35 Å [BiSe₆ octahedron, uneven bonds, angles 84 to 97°]. In has 4 Se (1 at 2.55, 2 at 2.63 and 1 at 2.66 Å) [InSe₄ tetrahedron, angles 96 to 116°]. Se1 has 2 In at 2.63 Å (111° apart), 1 Bi at 3.35 Å and 2 Ba at 3.52 and 3.79 Å. Se2 has 2 Bi at 2.91 Å (97° apart) and 3 Ba (1 at 3.30 and 2 at 3.34 Å). Se3 has 1 In at 2.66 Å, 2 Bi at 3.06 Å and 3 Ba (2 at 3.54 and 1 at 3.64 Å). Se4 has 1 Bi at 2.73 Å and 4 Ba (2 at 3.32 and 2 at 3.33 Å). Se5 has 1 In at 2.55 Å and 4 Ba (2 at 3.28 and 2 at 3.34 Å). The shortest Bi–In distance is 3.90 Å.", "Formation energy: −1.375 eV per atom, from bcc Ba (space group Im-3m), rhombohedral Bi (space group R-3m), tetragonal In (space group I4/mmm) and trigonal Se (space group P3_121).", "Magnetism: no moments survive from a start with parallel spins.", "Band gap (SCAN): 1.36 eV, indirect, from a point near k = (0.26, 1, 0) to Γ. The least direct gap is 1.59 eV, at Γ. Spin–orbit coupling, which is left out, may narrow or close this gap. In our tests on 266 insulators with bismuth, pooled over methods from PBE and r²SCAN to hybrids and G₀W₀, it took 0.45 eV off the gap in the median, and up to 1.7. Here k is in the reciprocal axes of the conventional cell."]}, "run_times": {"this_calculation": ["VASP, SCAN single point (18 atoms, 10 k-points, spin-polarised, light settings): 8.8 min on 4 vCPUs (Intel Xeon).", "VASP, SCAN single point (18 atoms, 40 k-points): 5.9 min on 16 vCPUs (AMD EPYC).", "The learned potential PET-OMat, finite-difference Hessian to precondition DFT's relaxation (18 atoms): 11 s on 4 vCPUs (AMD EPYC).", "VASP, SCAN relaxation (18 atoms, 10 k-points, 5 steps): 8.1 min on 16 vCPUs (AMD EPYC).", "VASP, SCAN single point with band energies (18 atoms, 20 k-points, bands at 68 k-points): 13 min on 16 vCPUs (Intel Xeon).", "Together these used 7.8 vCPU-hours."]}}